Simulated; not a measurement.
{"material": "amorphous B₅₀Y₃₂Al₁₈ oxynitride with 20% N", "nominal_atomic_percent": {"Al": 7.62, "B": 21.15, "N": 11.54, "O": 46.15, "Y": 13.54}, "how_its_cells_were_made": "The learned potential PET-MAD-S 1.6 cooled 6 melts of about 104 atoms (starting temperature 3600 to 3700 K) at 99 to 100 K/ps, with its pressure corrected to DFT's, to 45% of their starting temperature, and then to 300 K in a few ps. VASP, in r²SCAN+rVV10 without spin, then relaxed each glass's atoms and volume at 0 K. Springs kept the hot anions from pairing. So fast a quench leaves more disorder than a real glass has, and the composition may really crystallise or unmix.", "caution": "Some of these results are doubtful; see the notes after them.", "cell": "Number 6 of 6. One cell's values scatter about the glass's.", "atoms_in_the_cell": {"Al": 8, "B": 22, "N": 12, "O": 48, "Y": 14}, "structure": {"method": "A learned potential's quench, last relaxed in r²SCAN+rVV10 by our DFT code.", "cubic_cell_side_angstrom": 10.871, "positions_angstrom": {"Al": [[5.89, 2.31, 4.34], [8.12, 7.05, 2.62], [1.93, 9.27, 7.05], [8.32, 9.8, 9.93], [6.82, 10.65, 4.34], [8.29, 4.07, 10.76], [5.32, 10.61, 1.42], [8.35, 0.3, 2.13]], "B": [[2.8, 3.58, 0.17], [1.08, 5.74, 3.8], [9.95, 2.13, 0.85], [5.36, 3.02, 6.88], [10.09, 6.25, 3.32], [3.69, 0.33, 10.57], [2.9, 3.35, 8.25], [6.04, 8.62, 8.94], [5.81, 6.22, 3.49], [2.29, 1.13, 6.97], [0.02, 1.87, 6.36], [3.45, 6.27, 3.53], [8.3, 7.06, 10.57], [3.91, 2.74, 2.18], [4.02, 5.12, 9.8], [1.49, 3.05, 2.19], [4.23, 7.57, 7.54], [0.83, 7.12, 1.54], [8.82, 1.07, 4.82], [6.68, 4.13, 2.35], [0.37, 4.13, 0.13], [7.31, 8.37, 6.21]], "N": [[2.39, 5.66, 4.25], [6.77, 9.43, 5.7], [3.15, 3.9, 9.69], [1.56, 3.56, 0.83], [9.69, 1.95, 5.5], [0.54, 6.28, 2.55], [8.86, 10.8, 3.94], [1.32, 1.47, 5.98], [1.06, 8.06, 0.67], [9.97, 3.48, 0.29], [4.95, 0.71, 10.7], [3.02, 10.74, 6.76]], "O": [[4.74, 2.96, 5.54], [5.03, 2.47, 2.82], [0.43, 3.05, 2.95], [2.1, 4.23, 7.42], [1.08, 9.29, 8.62], [4.88, 8.69, 8.12], [10.71, 5.48, 4.47], [8.29, 10.31, 0.67], [10.56, 2.2, 7.73], [2.9, 7.75, 7.25], [6.63, 0.04, 2.57], [10.7, 1.13, 0.36], [7.92, 7.46, 6.89], [4.9, 6.45, 7.25], [5.91, 1.79, 7.56], [3.52, 6.36, 10.11], [9.45, 10.48, 8.77], [9.53, 7.62, 3.51], [8.89, 8.07, 9.86], [2.49, 10.75, 10.6], [3.57, 6.99, 2.39], [5.38, 4.99, 9.88], [7.56, 3.2, 9.41], [4.33, 3.53, 7.79], [4.7, 6.07, 4.27], [6.43, 3.97, 6.8], [6.69, 7.21, 3.6], [7.07, 3.6, 3.56], [8.86, 4.6, 7.36], [6.78, 9.76, 8.96], [0.56, 5.18, 10.15], [7.06, 3.76, 1.11], [2.68, 2.54, 2.77], [7.7, 7.3, 0.95], [5.93, 5.35, 2.38], [8.97, 5.51, 2.75], [6.32, 7.45, 9.53], [1.75, 9.86, 3.52], [0.43, 9.06, 6.1], [8.32, 5.75, 10.12], [0.14, 6.72, 7.99], [5.2, 0.53, 4.81], [4.94, 8.94, 0.92], [7.42, 1.48, 5.02], [3.89, 10.87, 2.39], [9.03, 1.91, 1.91], [2.52, 1.89, 8.2], [3.97, 3.3, 0.92]], "Y": [[9.41, 3.51, 3.67], [5.45, 2.73, 9.78], [7.02, 5.61, 8.12], [2.98, 0.66, 4.29], [3.67, 4.97, 6.06], [5.25, 10.69, 7.0], [10.86, 4.6, 8.07], [5.33, 6.89, 0.6], [10.68, 9.42, 4.14], [8.18, 2.58, 7.32], [0.53, 0.54, 9.32], [1.54, 7.2, 9.53], [2.8, 9.12, 1.76], [9.93, 8.49, 7.74]]}}, "density": {"method": "The volume that VASP's r²SCAN+rVV10 gave after the learned potential's quench.", "known_error": "It was 4% from the measured density (root mean square) in 45 oxide glasses and dense films.", "g_per_cm3": 3.4}, "thermal_conductivity": {"method": "Calculated by the harmonic theory of Allen and Feldman, in r²SCAN+rVV10 without spin, by our plane-wave PAW DFT code. That relaxed the cell's atoms again at its volume, to 0.003 eV/Å, and found its force constants by perturbation theory, at 500 eV and Γ. They were interpolated to 4×4×4 wavevectors, with the long-ranged forces of the Born charges. A mode's diffusivity sums its couplings to the others by the heat flux, and we gave that sum's delta function a Gaussian's standard deviation of 1.4 meV, which is four spacings of the lower half of the modes. The modes have Bose–Einstein statistics, and the structure is frozen at every temperature. Anharmonicity, the long free paths of sound waves, any electrons' heat and a film's interfaces are left out.", "known_error": "It usually reads low, and it failed its check on films. For about 55 bulk oxide glasses at room temperature, it gave a median 0.8 of the measured value, and 0.65 to 1.1 for eight in ten. About a quarter of those were measured as diffusivities, which we multiplied by our own heat capacities. For 19 oxide and nitride films the median was 0.8 too, but that range was 0.5 to 1.6, and it predicted the changes between one laboratory's films no better than assuming none. In–Zn and In–Ga–Zn oxides read 0.45 to 0.75, and no oxide of Hf or Zr could be checked. Other temperatures are nearly unchecked, and the cold values can be much lower still, as Si₃N₄'s was at 100 K.", "at_300_k_w_per_m_k": 0.712, "along_x_y_and_z_at_300_k_w_per_m_k": [0.917, 0.597, 0.622], "by_temperature_w_per_m_k": {"100 K": 0.375, "150 K": 0.507, "200 K": 0.599, "250 K": 0.664, "300 K": 0.712, "400 K": 0.775, "500 K": 0.813, "600 K": 0.837}}, "dielectric_response": {"method": "Perturbation theory in r²SCAN+rVV10 by our DFT code, on a shifted 2×2×2 mesh, with the ions' part from the harmonic modes at Γ. One soft mode can dominate that part in a cell.", "known_error": "These weren't themselves checked against measurements. In 356 oxide cells both constants were a median 2% above those of a method in VASP, whose static constant erred by about 25% against measured oxides. That one was 1.6 to 1.8 times too high for five of nine films with much La or Zr, and only 0.4 to 0.6 of the four highest measured constants, those of Nb₂O₅, SrTa₂O₆, LaLuO₃ and a bismuth borate.", "electronic_dielectric_constant": 3.17, "static_dielectric_constant": 9.03, "mean_born_charges_e": {"Al": 2.8, "B": 2.06, "N": -2.11, "O": -1.94, "Y": 3.64}}, "notes_on_the_results": {"caution": ["In this cell, as last relaxed in r²SCAN+rVV10 by our DFT code, boron has only two neighbours within 2 Å at 3 of 22 sites. The learned potential's fast quench often leaves such atoms, which a real glass needn't have. In r²SCAN+rVV10, cells with them typically have a harmonic mode at 1,800 to 2,100 cm⁻¹, which cells without them lack."]}, "run_times": ["r²SCAN+rVV10 relaxation, perturbation theory with a field and Allen–Feldman sums in our DFT code (104 atoms): 470 s on 16 vCPUs (AMD EPYC)."]}